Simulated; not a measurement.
{"formula": "BiMn3(BO3)4", "space_group": "C2", "property": "band gap", "method": {"name": "HSE06, without phonons or spin–orbit coupling, but for the values that name the coupling", "program": "dft", "known_error": "In our tests on 44 magnetic insulators of 3d metals, HSE06 missed the measured gap, mostly an edge of absorption, by 0.7 eV on average, and was usually too wide."}, "notes": ["The least direct gap is taken within one spin.", "Excitations within a partly filled d shell can absorb light far below this gap.", "That is with the moments along c, and is only an estimate, since a magnet's band edges may be other states in the two methods.", "Coordinates of k are in the reciprocal axes of the conventional cell.", "The remaining notes are on the crystal's structure and ground state.", "r²SCAN+U can choose the wrong magnetic order, or give one to a crystal that really has none.", "With a U, an order of the d orbitals can distort a crystal far more than it really does."], "caution": "The crystal's structure or ground state is in some doubt; see the notes after the results.", "structure": {"cell": {"a": 7.41, "b": 9.269, "c": 6.497, "beta": 113.15}, "sites": [["Bi", "2a", 0, 0, 0], ["Mn", "2a", 0, 0.4293, 0], ["Mn", "4c", 0.2195, 0.7622, 0.541], ["B", "2b", 0, 0.043, 0.5], ["B", "2b", 0, 0.4779, 0.5], ["B", "4c", 0.2174, 0.7169, 0.0546], ["O", "2b", 0, 0.6291, 0.5], ["O", "2b", 0, 0.8941, 0.5], ["O", "4c", 0.0871, 0.4104, 0.3761], ["O", "4c", 0.092, 0.1101, 0.381], ["O", "4c", 0.161, 0.7973, 0.195], ["O", "4c", 0.1959, 0.2787, 0.0762], ["O", "4c", 0.2, 0.5683, 0.038]], "relaxed_in": "r²SCAN+U (U = 1.7 eV on Mn)", "starting_structure": "a calculated one from the Alexandria database"}, "values": {"band_gap_eV": 2.85, "gap_type": "indirect", "valence_top_at": "zone-boundary point k = (0.5, 0.5, −0.5)", "conduction_bottom_at": "zone-boundary point k = (0, 0, 0.5)", "least_direct_gap_eV": 2.93, "least_direct_gap_at": "zone-boundary point k = (0, 0, 0.5)", "band_gap_with_spin_orbit_eV": 2.84, "sizes_of_the_largest_moments_within_atomic_spheres_μB": {"Mn": 3.34}}, "ground_state": {"method": "r²SCAN+U", "program": "dft", "energy_above_hull_meV_per_atom": 24, "band_gap_eV": 1.35, "band_gap_with_spin_orbit_eV": 1.34, "magnetic_order": "ferrimagnetic", "kind_of_order_is_decided_in_this_method": false}, "notes_on_the_results": {"notes": ["Both edges belong to the majority spin.", "The gap with spin–orbit coupling is HSE06's, less the 0.01 eV that the coupling takes from the gap in r²SCAN+U on this structure.", "The remaining notes are on the crystal's structure and ground state.", "The crystal's relaxation began in space group R32 with 20 atoms in the primitive cell, and didn't keep that symmetry.", "The magnetic order is undecided, since most of the net moment is that of Mn spins, alone or in chains or layers, on which the other spins' couplings largely cancel, and no order was obtained that differs only in that these alternate.", "Against the structure on which the magnetic orders were first compared, the lowest one's relaxation strains the crystal by up to 6.3% and shifts atoms by up to 0.14 Å."]}, "run_times": {"this_property": ["HSE06 single point with band energies (20 atoms, 45 k-points, bands at 8 k-points, spin-polarised): 91 s on 16 vCPUs (AMD EPYC)."]}}